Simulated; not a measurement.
{"material": "Ta₂Si on InAs(110)", "family": "metallic compounds on III–V and II–VI semiconductors", "design": {"semiconductor": "InAs", "face": "(110)", "contact": "Ta2Si"}, "name": "Ta₂Si on InAs(110)", "semiconductor": "InAs", "semiconductor_face": "(110)", "contact": "Ta2Si", "contact_structure": "CuAl₂ type", "contact_space_group": "I4/mcm", "spin": "none, so any magnetic order is left out", "terminating_element": null, "segregated_element": null, "method": "Periodic cells of alternating semiconductor and contact, each with two interfaces and its own orientation of the contact, which takes the strain. The learned potential PET-MAD chose each cell's endings and arrangement. Our DFT code then relaxed all but the semiconductor's middle in r²SCAN (PAW, 480 eV). A barrier joins r²SCAN's Fermi level to the bulk's HSE06 band edges through the electrostatic potential in that middle, with spin–orbit coupling in the valence edge. It and the interface energy are means of the cell's two interfaces. The interface energy is against the bulk semiconductor and the strained contact, whose strain energy is the learned potential's, at the chemical potentials given, which are in the middle of any range that is left free, and against the pure element for any added atoms. That with no reservoir has each cell at the potentials that favour it least, of those that the two crystals allow. A relaxation has settled once its forces are under 0.12 eV/Å and the next step promises under 0.03 eV, or once they are under 0.35 eV/Å and two steps have gained under 0.03 eV.", "check_against_measurements": {"summary": "This method failed its comparison with measurements on such contacts. Against 47 published barriers of cleanly laid contacts on III–V crystals, nearly all pure metals and two on an antimony-covered face, it was 0.30 eV off (root mean square), and 0.19 eV too low on average. The difference between two contacts on one crystal was 0.22 eV off, which is worse than the 0.17 eV of predicting none, though the difference between two semiconductors under one metal did beat that. These compounds, the ordered alloys and interface energies are unchecked. So these values are this method's, and aren't known to be a real contact's.", "properties": {}}, "notes": ["arsenic's chemical potential is against its layers as r²SCAN relaxed them, which lie much further apart than in grey arsenic", "every interface is clean and at 0 K; the search lets the outer 3 to 4 Å of each crystal mix, which for a reactive metal can take up most or all of the contact, as that may be only 11 Å thick", "the search is short and can miss the lowest arrangement, and the barriers have no image lowering or band bending", "the k-mesh is shifted to leave out the zone's centre, so states at a band's very edge aren't sampled; a negative barrier means that the Fermi level lies in the band, and its size is rough", "VASP supplied the band edges' small steps from the k-mesh to the true extrema, and the spin–orbit shift"], "caution": "Some of these results are doubtful; see the notes after them.", "electron_barrier_eV": -0.41, "hole_barrier_eV": 0.66, "hse06_band_gap_eV": 0.25, "interface_energy_J_per_m2": 1.51, "interface_energy_with_no_reservoir_J_per_m2": 1.78, "values_are": "means over the cells", "cells_without_a_result": 0, "barrier_standard_error_eV": 0.08, "barrier_standard_error_is": "from the 0.14 eV by which such a contact's cells usually scatter", "chemical_potentials_against_the_elements_eV": {"In": -0.39, "As": -0.39, "Ta": -0.46, "Si": -0.92}, "cells": [{"contact_face": "(001)", "contact_strains_percent": [5.1, -0.9], "area_angstrom2": 79.1, "formula": "As43In39Si20Ta48", "electron_barrier_eV": -0.51, "hole_barrier_eV": 0.76, "interface_energy_J_per_m2": 1.18, "rough_electron_barriers_at_the_semiconductors_upper_and_lower_faces_from_the_field_in_its_middle_eV": [-0.58, -0.44], "k_mesh": [4, 2, 1], "largest_force_eV_per_angstrom": 0.067, "relaxation_settled": true, "thickest_mixed_layer_angstrom": 0.0, "contact_atoms": 68, "contact_atoms_over_3.6_angstrom_from_the_semiconductors": 44, "structure_from_the_learned_potential": {"lattice_angstrom": [[0.0, 6.108, 0.0], [-12.957, 0.0, 0.0], [2.769, -3.025, 42.859]], "species": ["Ta", "Ta", "Ta", "Ta", "Ta", "Ta", "Ta", "Ta", "Si", "Si", "Si", "Si", "Ta", "Ta", "Ta", "Ta", "Ta", "Ta", "Ta", "Ta", "As", "As", "As", "As", "As", "In", "In", "In", "In", "In", "As", "As", "In", "As", "As", "In", "As", "In", "As", "In", "In", "As", "As", "In", "In", "As", "In", "As", "In", "As", "In", "As", "In", "As", "In", "As", "In", "As", "In", "As", "In", "As", "In", "As", "In", "As", "In", "As", "In", "As", "In", "As", "In", "As", "In", "As", "In", "As", "In", "As", "In", "As", "In", "In", "As", "In", "As", "As", "As", "As", "As", "In", "In", "In", "In", "In", "In", "As", "As", "As", "As", "As", "Ta", "Ta", "Ta", "Ta", "Ta", "Ta", "Ta", "Ta", "Si", "Si", "Si", "Si", "Ta", "Ta", "Ta", "Ta", "Ta", "Ta", "Ta", "Ta", "Si", "Si", "Si", "Si", "Ta", "Ta", "Ta", "Ta", "Ta", "Ta", "Ta", "Ta", "Si", "Si", "Si", "Si", "Ta", "Ta", "Ta", "Ta", "Ta", "Ta", "Ta", "Ta", "Si", "Si", "Si", "Si"], "cartesian_positions_angstrom": [[-2.539, 4.154, -18.793], [-1.421, 1.115, -18.781], [-12.24, 3.033, -18.779], [-7.889, 1.11, -18.75], [-8.995, 4.173, -18.752], [-11.123, 6.1, -18.766], [-4.663, 6.055, -18.741], [-5.766, 3.017, -18.734], [-0.343, 5.141, -17.601], [-10.093, 2.128, -17.476], [-3.576, 2.021, -17.46], [-6.829, 5.091, -17.397], [-9.09, 6.084, -16.428], [-1.417, 3.172, -16.404], [-12.272, 1.106, -16.396], [-2.489, 6.026, -16.319], [-5.751, 1.046, -16.294], [-4.669, 4.065, -16.281], [-7.961, 3.044, -16.268], [-11.265, 4.156, -16.235], [-0.378, 5.369, -14.771], [-7.63, 0.943, -14.568], [-4.365, 5.863, -14.428], [-9.224, 4.43, -14.381], [-12.915, 2.682, -14.38], [-10.273, 1.886, -14.297], [-3.116, 2.317, -14.289], [-6.079, 3.165, -13.877], [-0.132, 6.076, -12.067], [-8.534, 5.971, -11.898], [-2.26, 1.566, -11.854], [-10.752, 1.27, -11.809], [-4.414, 0.098, -11.675], [-6.506, 1.689, -11.651], [0.009, 4.577, -9.855], [-10.791, 3.035, -9.797], [-8.611, 4.532, -9.696], [-2.13, 3.069, -9.698], [-4.309, 4.556, -9.66], [-6.457, 3.078, -9.467], [-12.938, 6.066, -7.606], [-10.824, 1.551, -7.601], [-2.121, 1.524, -7.569], [-8.699, 6.109, -7.549], [-4.273, 0.015, -7.523], [-6.484, 1.443, -7.465], [-10.797, 3.054, -5.399], [0.0, 4.581, -5.399], [-6.478, 3.054, -5.399], [-8.638, 4.581, -5.399], [-2.16, 3.054, -5.399], [-4.319, 4.581, -5.399], [-8.638, 0.0, -3.239], [-10.797, 1.527, -3.239], [-4.319, 0.0, -3.239], [-6.478, 1.527, -3.239], [0.0, 0.0, -3.239], [-2.16, 1.527, -3.239], [-6.478, 3.054, -1.08], [-8.638, 4.581, -1.08], [-2.16, 3.054, -1.08], [-4.319, 4.581, -1.08], [-10.797, 3.054, -1.08], [0.0, 4.581, -1.08], [-4.319, 0.0, 1.08], [-6.478, 1.527, 1.08], [0.0, 0.0, 1.08], [-2.16, 1.527, 1.08], [-8.638, 0.0, 1.08], [-10.797, 1.527, 1.08], [-2.16, 3.054, 3.239], [-4.319, 4.581, 3.239], [-10.797, 3.054, 3.239], [0.0, 4.581, 3.239], [-6.478, 3.054, 3.239], [-8.638, 4.581, 3.239], [0.0, 0.0, 5.399], [-2.16, 1.527, 5.399], [-8.638, 0.0, 5.399], [-10.797, 1.527, 5.399], [-4.319, 0.0, 5.399], [-6.478, 1.527, 5.399], [-6.474, 3.197, 7.399], [-2.181, 3.112, 7.477], [-12.915, 4.465, 7.527], [-10.751, 2.983, 7.583], [-4.318, 4.667, 7.637], [-8.656, 4.62, 7.638], [-2.053, 1.333, 9.443], [-6.575, 1.807, 9.579], [-10.948, 1.302, 9.672], [-4.443, 0.278, 9.687], [-0.056, 5.691, 9.824], [-8.648, 0.035, 9.835], [-6.664, 3.373, 11.777], [-1.25, 2.028, 11.789], [-10.904, 1.931, 12.207], [-4.91, 5.655, 12.269], [-9.685, 4.411, 12.305], [-8.13, 0.992, 12.474], [-0.747, 5.185, 12.654], [-3.951, 2.21, 12.902], [-6.161, 1.069, 14.16], [-11.692, 4.161, 14.17], [-2.934, 6.121, 14.198], [-8.393, 3.045, 14.224], [-12.809, 1.158, 14.266], [-1.892, 3.176, 14.289], [-5.112, 4.145, 14.285], [-9.546, 6.082, 14.333], [-7.3, 5.135, 15.337], [-10.561, 2.126, 15.381], [-4.041, 2.059, 15.468], [-0.823, 5.184, 15.492], [-11.602, 0.022, 16.668], [-5.135, 6.094, 16.667], [-6.238, 3.042, 16.669], [-12.708, 3.062, 16.681], [-8.364, 1.137, 16.669], [-9.469, 4.197, 16.675], [-3.002, 4.181, 16.7], [-1.899, 1.146, 16.702], [-0.825, 5.152, 17.923], [-7.302, 5.147, 17.888], [-10.538, 2.102, 17.894], [-4.072, 2.086, 17.923], [-3.006, 6.1, 19.161], [-9.477, 6.103, 19.142], [-11.604, 4.197, 19.147], [-5.13, 4.191, 19.149], [-12.717, 1.143, 19.144], [-6.244, 1.136, 19.15], [-1.885, 3.051, 19.164], [-8.36, 3.053, 19.14], [-4.066, 2.094, 20.396], [-10.541, 2.097, 20.376], [-0.828, 5.152, 20.394], [-7.3, 5.15, 20.384], [-6.24, 3.05, 21.625], [-12.726, 3.044, 21.619], [-1.893, 1.133, 21.642], [-8.36, 1.144, 21.614], [-3.008, 4.19, 21.641], [-9.476, 4.199, 21.616], [-5.122, 6.108, 21.633], [-11.607, 6.102, 21.615], [-7.295, 5.16, 22.871], [-0.838, 5.132, 22.878], [-4.065, 2.091, 22.894], [-10.54, 2.1, 22.839]]}, "structure_relaxed_in_r2scan": {"lattice_angstrom": [[0.0, 6.108, 0.0], [-12.957, 0.0, 0.0], [2.769, -3.034, 42.883]], "species": ["Ta", "Ta", "Ta", "Ta", "Ta", "Ta", "Ta", "Ta", "Si", "Si", "Si", "Si", "Ta", "Ta", "Ta", "Ta", "Ta", "Ta", "Ta", "Ta", "As", "As", "As", "As", "As", "In", "In", "In", "In", "In", "As", "As", "In", "As", "As", "In", "As", "In", "As", "In", "In", "As", "As", "In", "In", "As", "In", "As", "In", "As", "In", "As", "In", "As", "In", "As", "In", "As", "In", "As", "In", "As", "In", "As", "In", "As", "In", "As", "In", "As", "In", "As", "In", "As", "In", "As", "In", "As", "In", "As", "In", "As", "In", "In", "As", "In", "As", "As", "As", "As", "As", "In", "In", "In", "In", "In", "In", "As", "As", "As", "As", "As", "Ta", "Ta", "Ta", "Ta", "Ta", "Ta", "Ta", "Ta", "Si", "Si", "Si", "Si", "Ta", "Ta", "Ta", "Ta", "Ta", "Ta", "Ta", "Ta", "Si", "Si", "Si", "Si", "Ta", "Ta", "Ta", "Ta", "Ta", "Ta", "Ta", "Ta", "Si", "Si", "Si", "Si", "Ta", "Ta", "Ta", "Ta", "Ta", "Ta", "Ta", "Ta", "Si", "Si", "Si", "Si"], "cartesian_positions_angstrom": [[-2.557, 4.124, -18.775], [-1.45, 1.122, -18.792], [-12.236, 3.044, -18.788], [-7.919, 1.097, -18.772], [-9.011, 4.168, -18.793], [-11.159, 6.128, -18.778], [-4.678, 6.079, -18.737], [-5.76, 3.02, -18.751], [-0.367, 5.143, -17.593], [-10.106, 2.146, -17.476], [-3.588, 2.016, -17.414], [-6.859, 5.096, -17.417], [-9.142, 6.081, -16.45], [-1.418, 3.164, -16.39], [-12.228, 1.037, -16.371], [-2.488, 6.01, -16.323], [-5.75, 1.024, -16.281], [-4.745, 4.034, -16.257], [-7.976, 3.058, -16.281], [-11.317, 4.144, -16.236], [-0.413, 5.308, -14.786], [-7.646, 0.868, -14.563], [-4.345, 5.846, -14.424], [-9.249, 4.407, -14.378], [-12.911, 2.56, -14.388], [-10.254, 1.877, -14.335], [-3.193, 2.28, -14.353], [-6.169, 3.188, -13.858], [-0.132, 6.043, -12.119], [-8.472, 6.024, -11.912], [-2.22, 1.604, -11.897], [-10.744, 1.249, -11.838], [-4.365, 0.154, -11.682], [-6.475, 1.714, -11.613], [0.028, 4.582, -9.856], [-10.767, 3.027, -9.85], [-8.588, 4.541, -9.71], [-2.119, 3.067, -9.723], [-4.281, 4.588, -9.658], [-6.42, 3.103, -9.448], [-12.919, 6.067, -7.623], [-10.812, 1.568, -7.606], [-2.1, 1.538, -7.563], [-8.695, 6.11, -7.574], [-4.252, 0.03, -7.53], [-6.475, 1.446, -7.452], [-10.797, 3.054, -5.399], [0.0, 4.581, -5.399], [-6.478, 3.054, -5.399], [-8.638, 4.581, -5.399], [-2.16, 3.054, -5.399], [-4.319, 4.581, -5.399], [-8.638, 0.0, -3.239], [-10.797, 1.527, -3.239], [-4.319, 0.0, -3.239], [-6.478, 1.527, -3.239], [0.0, 0.0, -3.239], [-2.16, 1.527, -3.239], [-6.478, 3.054, -1.08], [-8.638, 4.581, -1.08], [-2.16, 3.054, -1.08], [-4.319, 4.581, -1.08], [-10.797, 3.054, -1.08], [0.0, 4.581, -1.08], [-4.319, 0.0, 1.08], [-6.478, 1.527, 1.08], [0.0, 0.0, 1.08], [-2.16, 1.527, 1.08], [-8.638, 0.0, 1.08], [-10.797, 1.527, 1.08], [-2.16, 3.054, 3.239], [-4.319, 4.581, 3.239], [-10.797, 3.054, 3.239], [0.0, 4.581, 3.239], [-6.478, 3.054, 3.239], [-8.638, 4.581, 3.239], [0.0, 0.0, 5.399], [-2.16, 1.527, 5.399], [-8.638, 0.0, 5.399], [-10.797, 1.527, 5.399], [-4.319, 0.0, 5.399], [-6.478, 1.527, 5.399], [-6.439, 3.225, 7.398], [-2.157, 3.101, 7.506], [-12.9, 4.477, 7.508], [-10.744, 2.971, 7.62], [-4.28, 4.704, 7.646], [-8.64, 4.628, 7.63], [-2.0, 1.386, 9.506], [-6.51, 1.835, 9.567], [-10.936, 1.28, 9.681], [-4.383, 0.304, 9.745], [-0.063, 5.655, 9.855], [-8.58, 0.127, 9.798], [-6.714, 3.344, 11.782], [-1.08, 2.169, 11.798], [-10.864, 1.899, 12.24], [-4.877, 5.666, 12.29], [-9.741, 4.394, 12.27], [-8.146, 0.898, 12.477], [-0.802, 5.16, 12.626], [-3.934, 2.195, 12.799], [-6.168, 1.042, 14.137], [-11.739, 4.118, 14.138], [-2.951, 6.132, 14.195], [-8.422, 3.058, 14.21], [-12.796, 1.105, 14.223], [-1.918, 3.132, 14.27], [-5.19, 4.075, 14.242], [-9.599, 6.037, 14.36], [-7.325, 5.134, 15.325], [-10.586, 2.122, 15.354], [-4.066, 2.042, 15.422], [-0.839, 5.152, 15.436], [-11.651, 0.029, 16.662], [-5.169, 6.091, 16.649], [-6.227, 3.059, 16.668], [-12.719, 3.06, 16.685], [-8.395, 1.112, 16.66], [-9.481, 4.176, 16.683], [-3.014, 4.15, 16.672], [-1.935, 1.098, 16.682], [-0.855, 5.13, 17.912], [-7.321, 5.134, 17.885], [-10.561, 2.092, 17.884], [-4.078, 2.071, 17.908], [-3.007, 6.112, 19.165], [-9.487, 6.114, 19.12], [-11.653, 4.166, 19.154], [-5.166, 4.168, 19.142], [-12.727, 1.121, 19.136], [-6.24, 1.112, 19.138], [-1.923, 3.058, 19.183], [-8.407, 3.045, 19.152], [-4.086, 2.09, 20.399], [-10.574, 2.084, 20.383], [-0.855, 5.148, 20.401], [-7.328, 5.136, 20.384], [-6.225, 3.051, 21.648], [-12.733, 3.064, 21.633], [-1.919, 1.109, 21.657], [-8.411, 1.122, 21.612], [-3.019, 4.157, 21.667], [-9.485, 4.177, 21.623], [-5.161, 6.117, 21.617], [-11.655, 6.103, 21.621], [-7.313, 5.15, 22.876], [-0.851, 5.119, 22.906], [-4.071, 2.068, 22.914], [-10.57, 2.089, 22.863]]}}, {"contact_face": "(110)", "contact_strains_percent": [-1.2, -3.0], "area_angstrom2": 105.5, "formula": "As52In48Si30Ta63", "electron_barrier_eV": -0.47, "hole_barrier_eV": 0.71, "interface_energy_J_per_m2": 1.59, "rough_electron_barriers_at_the_semiconductors_upper_and_lower_faces_from_the_field_in_its_middle_eV": [-0.36, -0.57], "k_mesh": [4, 2, 1], "largest_force_eV_per_angstrom": 0.088, "relaxation_settled": true, "thickest_mixed_layer_angstrom": 0.1, "contact_atoms": 93, "contact_atoms_over_3.6_angstrom_from_the_semiconductors": 56, "structure_from_the_learned_potential": {"lattice_angstrom": [[-8.638, 0.0, 0.0], [-4.319, -12.216, 0.0], [-1.601, -2.569, 40.091]], "species": ["Ta", "Ta", "Ta", "Ta", "Ta", "Si", "Si", "Si", "Si", "Si", "Si", "Si", "Si", "Si", "Si", "Ta", "Ta", "Ta", "Ta", "Ta", "Ta", "Ta", "Ta", "Ta", "Ta", "Ta", "Ta", "Ta", "As", "As", "As", "As", "As", "In", "As", "In", "As", "As", "In", "In", "In", "In", "As", "In", "In", "In", "As", "As", "As", "In", "As", "In", "As", "In", "As", "In", "As", "In", "As", "In", "As", "In", "As", "In", "As", "In", "As", "In", "As", "In", "As", "In", "As", "In", "As", "In", "As", "In", "As", "In", "As", "In", "As", "In", "As", "In", "As", "In", "As", "In", "As", "In", "As", "In", "As", "In", "As", "In", "In", "As", "In", "As", "In", "As", "As", "As", "As", "In", "In", "In", "As", "As", "In", "In", "In", "In", "As", "As", "In", "As", "As", "As", "As", "As", "As", "In", "In", "In", "Ta", "Ta", "Ta", "Ta", "Ta", "Ta", "Ta", "Ta", "Ta", "Ta", "Si", "Si", "Si", "Si", "Si", "Si", "Si", "Si", "Si", "Si", "Ta", "Ta", "Ta", "Ta", "Ta", "Ta", "Ta", "Ta", "Ta", "Ta", "Ta", "Ta", "Ta", "Ta", "Ta", "Ta", "Ta", "Ta", "Ta", "Ta", "Si", "Si", "Si", "Si", "Si", "Si", "Si", "Si", "Si", "Si", "Ta", "Ta", "Ta", "Ta", "Ta", "Ta", "Ta", "Ta", "Ta", "Ta", "Ta", "Ta", "Ta", "Ta", "Ta"], "cartesian_positions_angstrom": [[-4.424, -11.485, -15.402], [-8.753, -4.055, -15.353], [-8.786, -8.968, -15.364], [-4.384, -6.556, -15.314], [-4.443, -1.684, -15.238], [-6.584, -7.766, -14.572], [-2.27, -0.458, -14.521], [-8.79, -11.451, -14.538], [-10.925, -10.237, -14.553], [-4.427, -9.042, -14.55], [-8.741, -6.504, -14.501], [-2.256, -5.31, -14.442], [-6.609, -2.851, -14.426], [-4.406, -4.115, -14.405], [-8.758, -1.645, -14.391], [-6.649, -10.188, -13.925], [-6.566, -5.344, -13.839], [-10.891, -7.79, -13.56], [-2.28, -2.885, -13.478], [-6.605, -0.386, -13.469], [-5.031, -12.152, -12.467], [-9.372, -10.125, -12.444], [-8.19, -3.198, -12.354], [-3.66, -0.434, -12.333], [-5.129, -7.984, -12.346], [-8.041, -7.647, -12.31], [-3.826, -5.513, -12.245], [-5.261, -2.915, -12.182], [-9.903, -5.437, -11.838], [-11.86, -10.205, -11.853], [-6.914, -10.293, -11.364], [-6.344, -5.606, -11.31], [-1.614, -1.89, -11.079], [-7.419, -0.823, -10.379], [-4.749, -1.166, -10.079], [-3.257, -3.695, -9.967], [-3.966, -7.429, -9.936], [-8.623, -7.64, -9.685], [-7.381, -3.681, -9.656], [-10.678, -9.255, -9.536], [-6.266, -8.79, -9.235], [-8.424, -0.165, -7.69], [-2.267, -4.516, -7.612], [-4.178, -0.034, -7.603], [-4.355, -6.14, -7.555], [-8.797, -6.108, -7.53], [-6.258, -10.787, -7.528], [-6.564, -4.676, -7.443], [-10.675, -10.753, -7.441], [-6.478, -3.054, -5.399], [-8.638, -7.635, -5.399], [-2.16, -3.054, -5.399], [-4.319, -7.635, -5.399], [-6.478, -9.162, -5.399], [-4.319, -1.527, -5.399], [-10.797, -9.162, -5.399], [-8.638, -1.527, -5.399], [-4.319, 0.0, -3.239], [-6.478, -4.581, -3.239], [0.0, 0.0, -3.239], [-2.16, -4.581, -3.239], [-4.319, -6.108, -3.239], [-6.478, -10.689, -3.239], [-8.638, -6.108, -3.239], [-10.797, -10.689, -3.239], [-6.478, -9.162, -1.08], [-4.319, -1.527, -1.08], [-10.797, -9.162, -1.08], [-8.638, -1.527, -1.08], [-2.16, -3.054, -1.08], [-4.319, -7.635, -1.08], [-6.478, -3.054, -1.08], [-8.638, -7.635, -1.08], [-4.319, -6.108, 1.08], [-6.478, -10.689, 1.08], [-8.638, -6.108, 1.08], [-10.797, -10.689, 1.08], [-8.638, 0.0, 1.08], [-2.16, -4.581, 1.08], [-4.319, 0.0, 1.08], [-6.478, -4.581, 1.08], [-2.16, -3.054, 3.239], [-4.319, -7.635, 3.239], [-6.478, -3.054, 3.239], [-8.638, -7.635, 3.239], [-10.797, -9.162, 3.239], [-8.638, -1.527, 3.239], [-6.478, -9.162, 3.239], [-4.319, -1.527, 3.239], [-8.638, 0.0, 5.399], [-2.16, -4.581, 5.399], [-4.319, 0.0, 5.399], [-6.478, -4.581, 5.399], [-8.638, -6.108, 5.399], [-10.797, -10.689, 5.399], [-4.319, -6.108, 5.399], [-6.478, -10.689, 5.399], [-6.438, -9.053, 7.445], [-10.838, -9.06, 7.458], [-4.336, -1.564, 7.544], [-6.476, -3.106, 7.56], [-8.629, -1.593, 7.575], [-2.176, -3.092, 7.584], [-8.637, -7.594, 7.606], [-4.319, -7.505, 7.668], [-6.395, -10.834, 9.375], [-10.865, -10.694, 9.518], [-8.661, -12.11, 9.582], [-8.672, -6.045, 9.77], [-8.593, -0.138, 9.778], [-6.495, -4.545, 9.81], [-2.149, -4.507, 9.862], [-4.285, -6.066, 9.972], [-6.472, -9.283, 11.371], [-10.849, -9.113, 11.562], [-6.502, -2.675, 11.705], [-4.251, -1.32, 11.75], [-8.549, -7.789, 11.863], [-2.168, -2.985, 12.064], [-4.527, -7.761, 12.19], [-8.733, -1.212, 12.254], [-10.74, -11.157, 13.415], [-5.154, -4.228, 13.483], [-10.755, -6.584, 13.606], [-6.827, -10.519, 13.666], [-7.533, -6.608, 14.297], [-3.87, -0.681, 14.325], [-8.517, -3.548, 14.473], [-4.606, -11.626, 14.441], [-9.053, -9.072, 14.47], [-3.252, -9.039, 14.567], [-4.611, -6.566, 14.639], [-2.932, -4.261, 14.637], [-6.035, -9.072, 15.759], [-6.042, -4.29, 15.946], [-10.405, -11.504, 15.95], [-1.709, -1.831, 15.977], [-10.338, -6.685, 16.111], [-6.032, -1.799, 16.587], [-8.183, -0.622, 16.6], [-8.216, -10.342, 16.623], [-3.881, -2.998, 16.676], [-6.055, -11.569, 16.638], [-3.904, -7.881, 16.774], [-10.382, -9.115, 16.755], [-6.05, -6.696, 16.796], [-8.187, -5.451, 16.825], [-1.65, -4.228, 16.84], [-3.909, -10.36, 17.506], [-3.889, -0.558, 17.526], [-3.877, -5.429, 17.603], [-8.182, -7.948, 17.615], [-8.135, -2.988, 17.642], [-5.327, -7.951, 19.0], [-9.634, -5.486, 19.022], [-5.315, -3.035, 18.901], [-0.999, -0.589, 18.893], [-9.652, -10.386, 18.916], [-6.716, -5.424, 18.995], [-2.43, -2.958, 18.98], [-6.753, -0.545, 18.862], [-6.746, -10.301, 18.858], [-11.054, -7.851, 18.971], [-3.874, -5.454, 20.392], [-8.192, -3.012, 20.383], [-3.867, -0.567, 20.313], [-3.866, -10.323, 20.328], [-8.188, -7.88, 20.375], [-6.03, -6.671, 21.205], [-1.714, -4.222, 21.201], [-6.027, -1.783, 21.119], [-6.026, -11.546, 21.106], [-10.357, -9.122, 21.155], [-3.873, -7.894, 21.205], [-8.181, -5.442, 21.229], [-3.877, -3.01, 21.176], [-8.187, -0.55, 21.13], [-8.186, -10.335, 21.121], [-6.034, -9.124, 21.976], [-10.346, -6.68, 21.998], [-6.021, -4.217, 22.018], [-1.711, -1.761, 21.953], [-10.343, -11.562, 21.944], [-11.811, -9.155, 23.424], [-7.48, -6.711, 23.443], [-3.168, -4.29, 23.418], [-7.48, -1.834, 23.325], [-7.49, -11.595, 23.31], [-4.59, -6.63, 23.428], [-8.896, -4.183, 23.458], [-4.584, -1.746, 23.357], [-4.571, -11.512, 23.36], [-8.887, -9.078, 23.334]]}, "structure_relaxed_in_r2scan": {"lattice_angstrom": [[-8.638, 0.0, 0.0], [-4.319, -12.216, 0.0], [-1.62, -2.612, 40.169]], "species": ["Ta", "Ta", "Ta", "Ta", "Ta", "Si", "Si", "Si", "Si", "Si", "Si", "Si", "Si", "Si", "Si", "Ta", "Ta", "Ta", "Ta", "Ta", "Ta", "Ta", "Ta", "Ta", "Ta", "Ta", "Ta", "Ta", "As", "As", "As", "As", "As", "In", "As", "In", "As", "As", "In", "In", "In", "In", "As", "In", "In", "In", "As", "As", "As", "In", "As", "In", "As", "In", "As", "In", "As", "In", "As", "In", "As", "In", "As", "In", "As", "In", "As", "In", "As", "In", "As", "In", "As", "In", "As", "In", "As", "In", "As", "In", "As", "In", "As", "In", "As", "In", "As", "In", "As", "In", "As", "In", "As", "In", "As", "In", "As", "In", "In", "As", "In", "As", "In", "As", "As", "As", "As", "In", "In", "In", "As", "As", "In", "In", "In", "In", "As", "As", "In", "As", "As", "As", "As", "As", "As", "In", "In", "In", "Ta", "Ta", "Ta", "Ta", "Ta", "Ta", "Ta", "Ta", "Ta", "Ta", "Si", "Si", "Si", "Si", "Si", "Si", "Si", "Si", "Si", "Si", "Ta", "Ta", "Ta", "Ta", "Ta", "Ta", "Ta", "Ta", "Ta", "Ta", "Ta", "Ta", "Ta", "Ta", "Ta", "Ta", "Ta", "Ta", "Ta", "Ta", "Si", "Si", "Si", "Si", "Si", "Si", "Si", "Si", "Si", "Si", "Ta", "Ta", "Ta", "Ta", "Ta", "Ta", "Ta", "Ta", "Ta", "Ta", "Ta", "Ta", "Ta", "Ta", "Ta"], "cartesian_positions_angstrom": [[-4.396, -11.425, -15.434], [-8.729, -4.012, -15.361], [-8.74, -8.933, -15.369], [-4.368, -6.506, -15.31], [-4.446, -1.629, -15.254], [-6.545, -7.719, -14.581], [-2.255, -0.403, -14.584], [-8.763, -11.417, -14.567], [-10.902, -10.182, -14.566], [-4.368, -9.0, -14.532], [-8.694, -6.468, -14.537], [-2.247, -5.247, -14.487], [-6.592, -2.822, -14.473], [-4.39, -4.046, -14.445], [-8.738, -1.581, -14.472], [-6.619, -10.148, -13.943], [-6.542, -5.291, -13.854], [-10.833, -7.715, -13.675], [-2.243, -2.815, -13.555], [-6.576, -0.368, -13.556], [-5.017, -12.136, -12.532], [-9.372, -10.109, -12.457], [-8.189, -3.024, -12.422], [-3.628, -0.408, -12.373], [-5.104, -7.968, -12.337], [-8.017, -7.6, -12.338], [-3.81, -5.466, -12.266], [-5.264, -2.881, -12.232], [-9.878, -5.363, -11.983], [-11.791, -10.441, -11.741], [-6.906, -10.239, -11.402], [-6.308, -5.673, -11.33], [-1.638, -1.863, -11.107], [-7.381, -0.847, -10.398], [-4.706, -1.098, -10.091], [-3.312, -3.645, -10.002], [-3.992, -7.43, -9.903], [-8.653, -7.648, -9.699], [-7.409, -3.733, -9.746], [-10.721, -9.251, -9.458], [-6.3, -8.796, -9.241], [-8.464, -0.259, -7.762], [-2.261, -4.465, -7.642], [-4.185, -0.003, -7.613], [-4.325, -6.111, -7.554], [-8.802, -6.1, -7.547], [-6.255, -10.785, -7.505], [-6.559, -4.657, -7.481], [-10.728, -10.807, -7.395], [-6.478, -3.054, -5.399], [-8.638, -7.635, -5.399], [-2.16, -3.054, -5.399], [-4.319, -7.635, -5.399], [-6.478, -9.162, -5.399], [-4.319, -1.527, -5.399], [-10.797, -9.162, -5.399], [-8.638, -1.527, -5.399], [-4.319, 0.0, -3.239], [-6.478, -4.581, -3.239], [0.0, 0.0, -3.239], [-2.16, -4.581, -3.239], [-4.319, -6.108, -3.239], [-6.478, -10.689, -3.239], [-8.638, -6.108, -3.239], [-10.797, -10.689, -3.239], [-6.478, -9.162, -1.08], [-4.319, -1.527, -1.08], [-10.797, -9.162, -1.08], [-8.638, -1.527, -1.08], [-2.16, -3.054, -1.08], [-4.319, -7.635, -1.08], [-6.478, -3.054, -1.08], [-8.638, -7.635, -1.08], [-4.319, -6.108, 1.08], [-6.478, -10.689, 1.08], [-8.638, -6.108, 1.08], [-10.797, -10.689, 1.08], [-8.638, 0.0, 1.08], [-2.16, -4.581, 1.08], [-4.319, 0.0, 1.08], [-6.478, -4.581, 1.08], [-2.16, -3.054, 3.239], [-4.319, -7.635, 3.239], [-6.478, -3.054, 3.239], [-8.638, -7.635, 3.239], [-10.797, -9.162, 3.239], [-8.638, -1.527, 3.239], [-6.478, -9.162, 3.239], [-4.319, -1.527, 3.239], [-8.638, 0.0, 5.399], [-2.16, -4.581, 5.399], [-4.319, 0.0, 5.399], [-6.478, -4.581, 5.399], [-8.638, -6.108, 5.399], [-10.797, -10.689, 5.399], [-4.319, -6.108, 5.399], [-6.478, -10.689, 5.399], [-6.436, -9.056, 7.458], [-10.849, -9.076, 7.489], [-4.344, -1.557, 7.534], [-6.482, -3.114, 7.578], [-8.625, -1.572, 7.58], [-2.172, -3.076, 7.589], [-8.645, -7.603, 7.585], [-4.323, -7.503, 7.652], [-6.4, -10.834, 9.373], [-10.881, -10.661, 9.572], [-8.684, -12.09, 9.578], [-8.687, -6.045, 9.75], [-8.599, -0.13, 9.82], [-6.502, -4.546, 9.817], [-2.17, -4.516, 9.827], [-4.291, -6.086, 9.978], [-6.438, -9.254, 11.368], [-10.78, -9.141, 11.688], [-6.481, -2.66, 11.733], [-4.241, -1.304, 11.722], [-8.516, -7.753, 11.824], [-2.254, -3.065, 12.086], [-4.459, -7.764, 12.181], [-8.785, -1.282, 12.247], [-10.811, -11.3, 13.432], [-5.208, -4.256, 13.492], [-10.783, -6.509, 13.613], [-6.813, -10.481, 13.69], [-7.531, -6.638, 14.319], [-3.776, -0.706, 14.307], [-8.521, -3.564, 14.54], [-4.683, -11.686, 14.445], [-9.026, -9.098, 14.535], [-3.213, -9.082, 14.603], [-4.618, -6.581, 14.653], [-2.97, -4.213, 14.673], [-6.046, -9.07, 15.84], [-6.036, -4.294, 16.017], [-10.376, -11.511, 15.988], [-1.712, -1.817, 16.028], [-10.329, -6.686, 16.119], [-6.028, -1.801, 16.611], [-8.177, -0.632, 16.624], [-8.206, -10.354, 16.682], [-3.885, -2.99, 16.73], [-6.05, -11.561, 16.699], [-3.886, -7.892, 16.784], [-10.368, -9.113, 16.79], [-6.032, -6.701, 16.831], [-8.18, -5.444, 16.852], [-1.631, -4.222, 16.856], [-3.884, -10.36, 17.51], [-3.88, -0.569, 17.565], [-3.855, -5.425, 17.61], [-8.176, -7.936, 17.609], [-8.125, -2.996, 17.692], [-5.291, -7.924, 19.036], [-9.625, -5.476, 19.05], [-5.3, -3.018, 18.96], [-0.985, -0.562, 18.932], [-9.63, -10.368, 18.965], [-6.717, -5.444, 19.03], [-2.435, -2.986, 19.024], [-6.756, -0.559, 18.906], [-6.752, -10.314, 18.945], [-11.065, -7.888, 19.006], [-3.86, -5.472, 20.435], [-8.199, -3.019, 20.445], [-3.866, -0.582, 20.392], [-3.865, -10.338, 20.386], [-8.189, -7.894, 20.433], [-6.026, -6.674, 21.234], [-1.713, -4.239, 21.241], [-6.033, -1.791, 21.156], [-6.023, -11.55, 21.156], [-10.354, -9.135, 21.201], [-3.862, -7.909, 21.247], [-8.176, -5.452, 21.253], [-3.878, -3.029, 21.214], [-8.181, -0.559, 21.17], [-8.182, -10.35, 21.176], [-6.039, -9.121, 21.999], [-10.332, -6.692, 22.005], [-6.026, -4.225, 22.028], [-1.722, -1.774, 21.958], [-10.337, -11.57, 21.97], [-11.789, -9.129, 23.47], [-7.465, -6.691, 23.474], [-3.154, -4.266, 23.458], [-7.458, -1.792, 23.383], [-7.443, -11.56, 23.395], [-4.597, -6.666, 23.449], [-8.904, -4.211, 23.469], [-4.59, -1.759, 23.379], [-4.578, -11.531, 23.381], [-8.894, -9.11, 23.385]]}}, {"contact_face": "(110)", "contact_strains_percent": [-0.9, -3.3], "area_angstrom2": 105.5, "formula": "As52In51Si30Ta61", "electron_barrier_eV": -0.26, "hole_barrier_eV": 0.51, "interface_energy_J_per_m2": 1.76, "rough_electron_barriers_at_the_semiconductors_upper_and_lower_faces_from_the_field_in_its_middle_eV": [-0.45, -0.07], "k_mesh": [4, 2, 1], "largest_force_eV_per_angstrom": 0.052, "relaxation_settled": true, "thickest_mixed_layer_angstrom": 0.3, "contact_atoms": 91, "contact_atoms_over_3.6_angstrom_from_the_semiconductors": 56, "structure_from_the_learned_potential": {"lattice_angstrom": [[-8.638, 0.0, 0.0], [-4.319, -12.216, 0.0], [-4.32, -0.937, 41.237]], "species": ["Ta", "Ta", "Ta", "Ta", "Ta", "Si", "Si", "Si", "Si", "Si", "Si", "Si", "Si", "Si", "Si", "Ta", "Ta", "Ta", "Ta", "Ta", "As", "Ta", "Ta", "Ta", "Ta", "Ta", "In", "As", "In", "As", "As", "As", "As", "In", "As", "In", "In", "In", "In", "As", "In", "As", "In", "As", "In", "As", "In", "In", "As", "In", "As", "In", "In", "As", "As", "In", "As", "In", "As", "In", "As", "In", "As", "In", "As", "In", "As", "In", "As", "In", "As", "In", "As", "In", "As", "In", "As", "In", "As", "In", "As", "In", "As", "In", "As", "In", "As", "In", "As", "In", "As", "In", "As", "In", "As", "In", "As", "In", "As", "In", "As", "In", "As", "As", "In", "In", "In", "As", "As", "In", "As", "In", "As", "In", "As", "In", "In", "As", "As", "In", "In", "As", "As", "As", "As", "As", "In", "In", "Ta", "Ta", "Ta", "Ta", "Ta", "Ta", "Ta", "Ta", "Ta", "Ta", "Ta", "Si", "Si", "Si", "Si", "Si", "Si", "Si", "Si", "Si", "Si", "Ta", "Ta", "Ta", "Ta", "Ta", "Ta", "Ta", "Ta", "Ta", "Ta", "Ta", "Ta", "Ta", "Ta", "Ta", "Ta", "Ta", "Ta", "Ta", "Ta", "Si", "Si", "Si", "Si", "Si", "Si", "Si", "Si", "Si", "Si", "Ta", "Ta", "Ta", "Ta", "Ta", "Ta", "Ta", "Ta", "Ta", "Ta", "Ta", "Ta", "Ta", "Ta", "Ta"], "cartesian_positions_angstrom": [[-8.004, -6.933, -17.659], [-8.052, -2.017, -17.664], [-3.725, -9.36, -17.634], [-3.684, -4.452, -17.597], [-8.024, -11.849, -17.598], [-10.185, -8.146, -16.85], [-10.218, -10.606, -16.847], [-10.139, -5.7, -16.801], [-5.889, -3.235, -16.797], [-5.885, -5.728, -16.772], [-5.914, -0.834, -16.786], [-5.857, -10.564, -16.736], [-1.514, -3.237, -16.732], [-1.525, -0.803, -16.717], [-5.842, -8.137, -16.67], [-8.075, -9.421, -16.114], [-8.026, -4.471, -16.086], [-3.631, -6.867, -15.972], [-12.363, -11.744, -15.918], [-3.727, -2.028, -15.845], [-4.691, -4.488, -14.834], [-9.088, -7.05, -14.778], [-11.037, -9.355, -14.728], [-9.549, -11.86, -14.649], [-6.719, -11.74, -14.538], [-2.136, -4.478, -14.498], [-7.189, -1.995, -14.414], [-1.699, -1.925, -13.984], [-5.92, -7.932, -13.813], [-4.552, -10.421, -13.65], [-8.384, -4.812, -13.541], [-8.508, -9.559, -13.521], [-2.71, -7.018, -13.472], [-4.27, -1.212, -12.4], [-3.154, -3.75, -12.116], [-10.695, -10.995, -12.044], [-4.402, -6.064, -11.513], [-5.836, -11.584, -11.419], [-7.282, -5.657, -11.308], [-8.752, -1.352, -9.979], [-10.645, -9.226, -9.804], [-8.44, -7.618, -9.827], [-2.232, -2.953, -9.698], [-4.468, -1.493, -9.705], [-6.618, -3.104, -9.827], [-4.195, -7.753, -9.536], [-6.376, -9.301, -9.692], [-8.64, -0.058, -7.62], [-2.095, -4.577, -7.608], [-8.587, -6.162, -7.583], [-10.821, -10.654, -7.566], [-4.291, -6.051, -7.501], [-8.702, -12.185, -7.529], [-6.485, -4.548, -7.569], [-6.489, -10.749, -7.493], [-6.478, -3.054, -5.399], [-8.638, -7.635, -5.399], [-2.16, -3.054, -5.399], [-4.319, -7.635, -5.399], [-6.478, -9.162, -5.399], [-4.319, -1.527, -5.399], [-10.797, -9.162, -5.399], [-8.638, -1.527, -5.399], [-4.319, 0.0, -3.239], [-6.478, -4.581, -3.239], [0.0, 0.0, -3.239], [-2.16, -4.581, -3.239], [-4.319, -6.108, -3.239], [-6.478, -10.689, -3.239], [-8.638, -6.108, -3.239], [-10.797, -10.689, -3.239], [-6.478, -9.162, -1.08], [-4.319, -1.527, -1.08], [-10.797, -9.162, -1.08], [-8.638, -1.527, -1.08], [-2.16, -3.054, -1.08], [-4.319, -7.635, -1.08], [-6.478, -3.054, -1.08], [-8.638, -7.635, -1.08], [-4.319, -6.108, 1.08], [-6.478, -10.689, 1.08], [-8.638, -6.108, 1.08], [-10.797, -10.689, 1.08], [-8.638, 0.0, 1.08], [-2.16, -4.581, 1.08], [-4.319, 0.0, 1.08], [-6.478, -4.581, 1.08], [-2.16, -3.054, 3.239], [-4.319, -7.635, 3.239], [-6.478, -3.054, 3.239], [-8.638, -7.635, 3.239], [-10.797, -9.162, 3.239], [-8.638, -1.527, 3.239], [-6.478, -9.162, 3.239], [-4.319, -1.527, 3.239], [-8.638, 0.0, 5.399], [-2.16, -4.581, 5.399], [-4.319, 0.0, 5.399], [-6.478, -4.581, 5.399], [-8.638, -6.108, 5.399], [-10.797, -10.689, 5.399], [-4.319, -6.108, 5.399], [-6.478, -10.689, 5.399], [-4.338, -1.649, 7.41], [-2.122, -2.988, 7.432], [-6.538, -9.122, 7.533], [-6.506, -3.088, 7.542], [-8.618, -1.505, 7.587], [-4.322, -7.684, 7.624], [-10.774, -9.219, 7.65], [-8.666, -7.562, 7.659], [-4.443, -0.155, 9.486], [-2.275, -4.558, 9.508], [-8.531, -5.718, 9.57], [-6.617, -10.802, 9.588], [-12.914, -12.079, 9.656], [-4.435, -6.134, 9.755], [-10.714, -10.705, 9.899], [-6.358, -4.318, 9.855], [-2.535, -3.072, 11.622], [-7.422, -9.934, 11.926], [-4.532, -1.343, 12.081], [-8.907, -0.714, 12.228], [-3.139, -8.823, 12.257], [-8.612, -5.898, 12.335], [-4.648, -6.249, 12.528], [-6.369, -3.43, 12.603], [-10.367, -11.124, 12.855], [-9.539, -8.037, 13.471], [-6.648, -7.654, 13.482], [-4.898, -10.359, 13.494], [-2.372, -5.434, 13.528], [-2.541, -0.493, 13.527], [-9.13, -3.042, 13.606], [-3.637, -2.978, 14.659], [-3.719, -7.831, 14.728], [-8.067, -0.501, 14.783], [-7.999, -10.248, 14.764], [-8.041, -5.465, 14.892], [-5.852, -1.754, 15.449], [-5.843, -4.171, 15.486], [-5.84, -9.052, 15.554], [-10.161, -11.55, 15.554], [-1.546, -1.754, 15.591], [-10.203, -6.672, 15.621], [-5.812, -6.584, 15.605], [-5.884, -11.51, 15.601], [-10.249, -9.128, 15.621], [-10.171, -4.204, 15.636], [-8.023, -7.878, 16.406], [-3.71, -0.553, 16.412], [-3.694, -5.364, 16.442], [-7.998, -2.952, 16.44], [-12.364, -10.328, 16.452], [-9.394, -5.42, 17.825], [-5.091, -7.869, 17.808], [-9.421, -10.299, 17.8], [-0.759, -0.532, 17.787], [-5.122, -2.965, 17.761], [-10.961, -7.847, 17.835], [-6.647, -10.294, 17.794], [-6.606, -0.539, 17.772], [-2.332, -2.966, 17.801], [-6.617, -5.407, 17.788], [-8.025, -7.855, 19.218], [-12.338, -10.299, 19.217], [-3.708, -0.526, 19.202], [-8.019, -2.972, 19.218], [-3.697, -5.413, 19.219], [-10.174, -6.636, 20.041], [-5.866, -9.079, 20.016], [-10.187, -11.526, 20.02], [-1.542, -1.75, 20.014], [-5.862, -4.184, 20.018], [-10.179, -9.081, 20.037], [-5.865, -11.527, 20.002], [-5.866, -1.752, 20.016], [-10.178, -4.187, 20.028], [-5.863, -6.63, 20.014], [-3.704, -7.852, 20.82], [-8.02, -10.307, 20.82], [-8.025, -0.529, 20.827], [-3.704, -2.967, 20.812], [-8.013, -5.41, 20.839], [-9.419, -7.861, 22.274], [-5.082, -10.316, 22.205], [-5.121, -0.53, 22.24], [-9.413, -2.957, 22.254], [-5.091, -5.406, 22.237], [-10.935, -10.303, 22.272], [-2.337, -0.53, 22.206], [-6.629, -2.969, 22.278], [-2.28, -5.409, 22.249], [-6.641, -7.847, 22.224]]}, "structure_relaxed_in_r2scan": {"lattice_angstrom": [[-8.638, 0.0, 0.0], [-4.319, -12.216, 0.0], [-4.331, -0.904, 41.289]], "species": ["Ta", "Ta", "Ta", "Ta", "Ta", "Si", "Si", "Si", "Si", "Si", "Si", "Si", "Si", "Si", "Si", "Ta", "Ta", "Ta", "Ta", "Ta", "As", "Ta", "Ta", "Ta", "Ta", "Ta", "In", "As", "In", "As", "As", "As", "As", "In", "As", "In", "In", "In", "In", "As", "In", "As", "In", "As", "In", "As", "In", "In", "As", "In", "As", "In", "In", "As", "As", "In", "As", "In", "As", "In", "As", "In", "As", "In", "As", "In", "As", "In", "As", "In", "As", "In", "As", "In", "As", "In", "As", "In", "As", "In", "As", "In", "As", "In", "As", "In", "As", "In", "As", "In", "As", "In", "As", "In", "As", "In", "As", "In", "As", "In", "As", "In", "As", "As", "In", "In", "In", "As", "As", "In", "As", "In", "As", "In", "As", "In", "In", "As", "As", "In", "In", "As", "As", "As", "As", "As", "In", "In", "Ta", "Ta", "Ta", "Ta", "Ta", "Ta", "Ta", "Ta", "Ta", "Ta", "Ta", "Si", "Si", "Si", "Si", "Si", "Si", "Si", "Si", "Si", "Si", "Ta", "Ta", "Ta", "Ta", "Ta", "Ta", "Ta", "Ta", "Ta", "Ta", "Ta", "Ta", "Ta", "Ta", "Ta", "Ta", "Ta", "Ta", "Ta", "Ta", "Si", "Si", "Si", "Si", "Si", "Si", "Si", "Si", "Si", "Si", "Ta", "Ta", "Ta", "Ta", "Ta", "Ta", "Ta", "Ta", "Ta", "Ta", "Ta", "Ta", "Ta", "Ta", "Ta"], "cartesian_positions_angstrom": [[-7.964, -6.968, -17.658], [-8.017, -2.051, -17.678], [-3.696, -9.404, -17.628], [-3.649, -4.502, -17.604], [-7.98, -11.864, -17.598], [-10.151, -8.182, -16.897], [-10.206, -10.642, -16.847], [-10.107, -5.747, -16.845], [-5.854, -3.266, -16.832], [-5.85, -5.748, -16.781], [-5.877, -0.867, -16.791], [-5.82, -10.6, -16.723], [-1.491, -3.279, -16.755], [-1.495, -0.842, -16.72], [-5.817, -8.17, -16.662], [-8.059, -9.471, -16.121], [-8.004, -4.504, -16.139], [-3.593, -6.896, -16.027], [-12.331, -11.815, -15.919], [-3.678, -2.07, -15.939], [-4.683, -4.507, -14.837], [-9.09, -7.069, -14.841], [-11.034, -9.338, -14.782], [-9.568, -11.885, -14.638], [-6.716, -11.833, -14.546], [-2.088, -4.546, -14.537], [-7.181, -2.094, -14.395], [-1.709, -1.993, -13.957], [-5.944, -8.062, -13.809], [-4.502, -10.543, -13.656], [-8.327, -4.902, -13.583], [-8.562, -9.587, -13.514], [-2.695, -7.072, -13.49], [-4.299, -1.368, -12.496], [-3.126, -3.827, -12.113], [-10.687, -11.065, -12.002], [-4.56, -6.138, -11.719], [-5.993, -11.566, -11.464], [-7.351, -5.453, -11.182], [-8.804, -1.289, -9.984], [-10.672, -9.212, -9.836], [-8.478, -7.562, -9.857], [-2.255, -2.932, -9.688], [-4.483, -1.448, -9.744], [-6.664, -3.017, -9.748], [-4.218, -7.717, -9.623], [-6.406, -9.248, -9.715], [-8.671, -0.03, -7.623], [-2.104, -4.578, -7.602], [-8.578, -6.16, -7.592], [-10.844, -10.637, -7.569], [-4.294, -6.074, -7.543], [-8.72, -12.171, -7.537], [-6.474, -4.544, -7.537], [-6.514, -10.713, -7.507], [-6.478, -3.054, -5.399], [-8.638, -7.635, -5.399], [-2.16, -3.054, -5.399], [-4.319, -7.635, -5.399], [-6.478, -9.162, -5.399], [-4.319, -1.527, -5.399], [-10.797, -9.162, -5.399], [-8.638, -1.527, -5.399], [-4.319, 0.0, -3.239], [-6.478, -4.581, -3.239], [0.0, 0.0, -3.239], [-2.16, -4.581, -3.239], [-4.319, -6.108, -3.239], [-6.478, -10.689, -3.239], [-8.638, -6.108, -3.239], [-10.797, -10.689, -3.239], [-6.478, -9.162, -1.08], [-4.319, -1.527, -1.08], [-10.797, -9.162, -1.08], [-8.638, -1.527, -1.08], [-2.16, -3.054, -1.08], [-4.319, -7.635, -1.08], [-6.478, -3.054, -1.08], [-8.638, -7.635, -1.08], [-4.319, -6.108, 1.08], [-6.478, -10.689, 1.08], [-8.638, -6.108, 1.08], [-10.797, -10.689, 1.08], [-8.638, 0.0, 1.08], [-2.16, -4.581, 1.08], [-4.319, 0.0, 1.08], [-6.478, -4.581, 1.08], [-2.16, -3.054, 3.239], [-4.319, -7.635, 3.239], [-6.478, -3.054, 3.239], [-8.638, -7.635, 3.239], [-10.797, -9.162, 3.239], [-8.638, -1.527, 3.239], [-6.478, -9.162, 3.239], [-4.319, -1.527, 3.239], [-8.638, 0.0, 5.399], [-2.16, -4.581, 5.399], [-4.319, 0.0, 5.399], [-6.478, -4.581, 5.399], [-8.638, -6.108, 5.399], [-10.797, -10.689, 5.399], [-4.319, -6.108, 5.399], [-6.478, -10.689, 5.399], [-4.345, -1.636, 7.406], [-2.13, -2.984, 7.442], [-6.553, -9.12, 7.553], [-6.517, -3.083, 7.553], [-8.627, -1.491, 7.588], [-4.334, -7.675, 7.596], [-10.788, -9.21, 7.647], [-8.682, -7.551, 7.664], [-4.402, -0.11, 9.465], [-2.277, -4.507, 9.539], [-8.563, -5.726, 9.632], [-6.586, -10.76, 9.62], [-12.91, -12.096, 9.699], [-4.433, -6.063, 9.677], [-10.709, -10.696, 9.855], [-6.387, -4.303, 9.878], [-2.696, -3.179, 11.748], [-7.492, -9.962, 11.967], [-4.488, -1.218, 11.966], [-8.95, -0.789, 12.223], [-3.197, -8.822, 12.274], [-8.664, -5.818, 12.387], [-4.549, -6.486, 12.443], [-6.36, -3.279, 12.623], [-10.361, -11.151, 12.86], [-9.545, -8.021, 13.463], [-6.678, -7.704, 13.522], [-4.939, -10.43, 13.512], [-2.404, -5.424, 13.622], [-2.523, -0.521, 13.578], [-9.157, -3.092, 13.637], [-3.6, -3.007, 14.786], [-3.7, -7.85, 14.744], [-8.053, -0.507, 14.811], [-7.986, -10.258, 14.836], [-8.015, -5.471, 14.937], [-5.838, -1.768, 15.462], [-5.816, -4.195, 15.473], [-5.806, -9.079, 15.553], [-10.149, -11.557, 15.555], [-1.517, -1.768, 15.634], [-10.178, -6.689, 15.65], [-5.791, -6.603, 15.608], [-5.879, -11.533, 15.644], [-10.22, -9.124, 15.638], [-10.139, -4.215, 15.7], [-7.967, -7.893, 16.426], [-3.701, -0.579, 16.42], [-3.67, -5.402, 16.443], [-7.975, -2.972, 16.44], [-12.355, -10.337, 16.441], [-9.392, -5.434, 17.86], [-5.114, -7.884, 17.825], [-9.442, -10.313, 17.838], [-0.756, -0.537, 17.822], [-5.138, -2.986, 17.793], [-10.913, -7.855, 17.866], [-6.611, -10.293, 17.799], [-6.554, -0.545, 17.795], [-2.301, -2.97, 17.827], [-6.565, -5.422, 17.803], [-8.022, -7.864, 19.275], [-12.327, -10.308, 19.27], [-3.701, -0.531, 19.249], [-7.996, -2.974, 19.261], [-3.685, -5.419, 19.269], [-10.167, -6.642, 20.071], [-5.857, -9.09, 20.038], [-10.179, -11.533, 20.052], [-1.533, -1.755, 20.028], [-5.849, -4.192, 20.043], [-10.17, -9.093, 20.069], [-5.856, -11.53, 20.021], [-5.849, -1.756, 20.044], [-10.16, -4.195, 20.045], [-5.85, -6.638, 20.035], [-3.694, -7.865, 20.826], [-8.012, -10.314, 20.827], [-8.023, -0.536, 20.823], [-3.684, -2.981, 20.812], [-8.003, -5.419, 20.831], [-9.434, -7.866, 22.295], [-5.092, -10.326, 22.238], [-5.156, -0.532, 22.293], [-9.416, -2.954, 22.254], [-5.11, -5.408, 22.273], [-10.89, -10.316, 22.308], [-2.297, -0.539, 22.24], [-6.594, -2.972, 22.297], [-2.252, -5.412, 22.268], [-6.602, -7.862, 22.243]]}}], "notes_on_the_results": {"notes": ["in cell 1 the two interfaces together are rich in the semiconductor's anions, as the search could choose among a face's endings and add atoms; a real contact with fewer to draw on could have another barrier", "at electron barriers under 0.11 eV the Fermi level is inside r²SCAN's own conduction band, whose electrons may hold the barrier up", "the search could add or remove atoms at the chemical potentials given, as if from a reservoir, and the interface energy includes what that gained; had the two crystals been their only source, with pure elements left over, the same cells would give 1.78 J/m², or less if those elements reacted in turn"]}, "run_times": ["structure search with the learned potential PET-MAD, 6 runs (150 to 203 atoms): 841 to 1,287 s each on 16 vCPUs (AMD EPYC, Intel Xeon).", "r²SCAN relaxation in our DFT code (150 atoms): 407 s on 16 vCPUs (AMD EPYC).", "r²SCAN single point in our DFT code (150 atoms): 768 s on 16 vCPUs (AMD EPYC).", "r²SCAN relaxation in our DFT code, 2 runs (193 to 194 atoms): 385 to 446 s each on 60 vCPUs (AMD EPYC).", "r²SCAN single point in our DFT code, 2 runs (193 to 194 atoms): 149 to 153 s each on 60 vCPUs (AMD EPYC)."]}